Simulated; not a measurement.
{"formula": "SrCrIrP2", "space_group": "I-4m2", "property": "magnetic moments under pressure", "method": {"name": "r²SCAN, from cells of slightly less and more volume with the shape and atoms relaxed, at 0 K", "program": "dft", "known_error": "In our tests of r²SCAN on three strongly magnetic metals, the net moment's fall with pressure was within 12% of the measured one in two of them, but three times too small in YFe₂, and in 29 crystals whose d ln m/d ln V was 1 or more, another meta-GGA found no magnetic order in half, and typically differed by a factor of two in the rest."}, "notes": ["The values leave out spin–orbit coupling.", "The remaining notes are on the crystal's structure and ground state.", "r²SCAN can give a metal moments that are too large, or that the real one lacks, and can choose the wrong order."], "values": {"log_moment_slope_with_log_volume": 0.59, "hydrostatic_bulk_modulus_GPa": 83.8}, "structure": {"cell": {"a": 3.945, "c": 11.939}, "sites": [["Sr", "2a", 0, 0, 0], ["Cr", "2c", 0, 0.5, 0.25], ["Ir", "2d", 0, 0.5, 0.75], ["P", "4e", 0, 0, 0.3575]], "relaxed_in": "r²SCAN", "starting_structure": "a calculated one from the Alexandria database"}, "ground_state": {"method": "r²SCAN", "program": "dft", "energy_above_hull_meV_per_atom": 0, "magnetic_order": "antiferromagnetic"}, "notes_on_the_results": {"notes": ["With 2% less and more volume (steps of 0.02 in ln V), and the shape and atoms relaxed, in the same magnetic order, the pressure changes by +1.74 and −1.61 GPa, which is a bulk modulus of 83.8 GPa. Each 1% of volume changes a by 0.18% and c by 0.64%.", "The integral of the spin density's size, which is 0.68 μB per atom, changes by −1.17% when squeezed and by +1.19% when stretched, so d ln m/d ln V is 0.59."]}, "run_times": {"this_property": ["r²SCAN relaxation in a fixed cell, 7 runs (10 atoms, 486 k-points, spin-polarised): from 14 s (2 steps) to 35 s (3 steps) on 16 vCPUs (Intel Xeon), summing to 2.4 min."]}}